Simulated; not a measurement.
{"formula": "KSnO(PO4)", "space_group": "Pna2_1", "property": "point defect", "of": {"defect": "interstitial Sn"}, "method": {"name": "HSE06 supercell at one k-point, with the atoms held where r²SCAN left them after a search in PBEsol, and corrected for its size", "program": "VASP 6.6.1, with our DFT code for the band gap and the permittivities, and pydefect 0.10.1 for the correction"}, "notes": ["Charges from +4 to 0 were calculated, in a supercell of 128 atoms whose images lie 12.6 Å apart. There, at one mean-value k-point, away from Γ, VASP relaxed 20 defect structures with PBEsol, and then, with r²SCAN, the best at each charge that the defect held. A relaxation stops, often at its first step in the second functional, once it is predicted to gain under 4 meV more in the first or 8 meV in the second, and that gain is counted. One that runs out of steps may have up to 50 meV left. The size correction (after Kumagai and Oba) uses a static permittivity of 6.8 to 8.5 by axis.", "Each charge's spin was chosen at a k-point that splits degenerate levels, and in PBEsol unless another came close there, so a higher one may be the true one. Only its likeliest places were calculated, so a lower one may have been missed. Only the nearest neighbours are listed, so longer bonds may be left out.", "The remaining notes are on the crystal's structure and ground state.", "The gap in r²SCAN is typically 20 to 30% too narrow, by our tests."], "caution": "Some of these results are doubtful; see the notes after them.", "structure": {"cell": {"a": 13.192, "b": 6.553, "c": 10.789}, "sites": [["K", "4a", 0.1099, 0.1955, 0], ["K", "4a", 0.1271, 0.7757, 0.2575], ["Sn", "4a", 0.1271, 0.4978, 0.5536], ["Sn", "4a", 0.2482, 0.7548, 0.8029], ["P", "4a", 0.0009, 0.6575, 0.8035], ["P", "4a", 0.1762, 0.0012, 0.5508], ["O", "4a", 0.0133, 0.4884, 0.4151], ["O", "4a", 0.0135, 0.5212, 0.6868], ["O", "4a", 0.0923, 0.206, 0.2823], ["O", "4a", 0.0924, 0.7971, 0.8254], ["O", "4a", 0.1059, 0.8164, 0.529], ["O", "4a", 0.1073, 0.1859, 0.5739], ["O", "4a", 0.2282, 0.4847, 0.4168], ["O", "4a", 0.2357, 0.5352, 0.6781], ["O", "4a", 0.245, 0.0276, 0.4364], ["O", "4a", 0.2495, 0.9685, 0.6598]], "relaxed_in": "r²SCAN", "starting_structure": "a calculated one from the Materials Project"}, "values": {"host_band_gap_eV": 5.18, "stable_charges": [3, 2, 0], "further_charges_may_be_stable": true, "transition_levels": [{"charges": "+3/+2", "above_valence_band_eV": 0.27, "below_conduction_band_eV": 4.92}, {"charges": "+2/0", "above_valence_band_eV": 3.91, "below_conduction_band_eV": 1.28}]}, "ground_state": {"method": "r²SCAN", "program": "our DFT code", "energy_above_hull_meV_per_atom": 0, "magnetic_order": "none"}, "notes_on_the_results": {"notes": ["VASP then ran HSE06 on five of the defect's structures and on the perfect cell, with the atoms held. Those are the states that were stable in r²SCAN or might become so, and the hybrid hasn't tested any other charge. The valence-band top is the perfect cell's highest level, moved by r²SCAN's step from its k-point to the true top, and the gap of 5.2 eV is HSE06's by our DFT code. These values leave out spin–orbit coupling, which hardly changes the ground state's gap.", "As the Fermi level rises through the gap, the defect's charge goes from +3 to +2, then 0. (+3/+2) lies 0.27 eV above the valence-band top and 4.92 eV below the conduction-band bottom. (+2/0) lies 3.91 eV above the valence-band top and 1.28 eV below the conduction-band bottom. It takes more than one electron at once (negative U), and there the charge +1 lies 0.75 eV higher. No negative state was found to be stable in the gap.", "Counting from the valence-band top, the study from r²SCAN's energies, in the same gap, has (+3/+2) at 0.33 eV; (+2/0) at 3.95 eV.", "At a charge of +2, it has 4 O at 2.21 to 2.50 Å, and one K atom has moved 1.4 Å away from it. At a charge of +3, with one unpaired electron and 49% of the atoms' spin on one Sn, it has 4 O at 2.06 to 2.26 Å, and 2 K atoms have moved 1.2 to 1.3 Å away from it. At a charge of 0, it has 3 O at 2.05 to 2.37 Å, and one K atom has moved 1.2 Å away from it.", "No run was made at a negative charge, since the search stops where PBEsol shows no level of the defect's own for more electrons, so such a state isn't ruled out. That near the valence-band top, and at so high a charge, (+3/+2) may not lie in the gap at all, given the error of the correction for the cell's size.", "In the study in r²SCAN, the last hole at a charge of +3 is bound hardly more deeply, if at all, than one that traps itself in the perfect crystal, which gains 1.09 eV with its self-interaction avoided. So it may belong or pass to the host, and that charge may not be stable. HSE06 often makes so wide a gap too narrow, by a few tenths of an eV or, in the widest, by over 2 eV, so levels may lie further from one edge or both than is given, and one just inside the true gap may be missed."], "on_the_method": {"known_error": "This sort of defect wasn't checked systematically, but donors' levels deeper than 0.1 eV were 0.3 eV from measured ones on average, and anion vacancies' 0.5 eV."}}, "run_times": {"this_property": ["Our DFT code, r²SCAN single point (64 atoms, 12 k-points): 13 s on 16 vCPUs (Intel Xeon).", "Our DFT code, HSE06 single point (64 atoms, 8 k-points): 2.7 min on 32 vCPUs (Intel Xeon).", "Our DFT code, r²SCAN single point with band energies (64 atoms, 45 k-points, bands at 4 k-points): 51 s on 16 vCPUs (Intel Xeon).", "Our DFT code, r²SCAN DFPT Γ-point phonons, permittivity and Born charges with their ground state (64 atoms, 12 k-points, further k-points of its own for the field's response): 6.8 min on 16 vCPUs (AMD EPYC).", "pydefect, finite-size charge corrections, 22 runs: 2 to 4 s each on 4 vCPUs, summing to 58 s.", "Its runs, timed or not, include those on the perfect crystal, and the semilocal search for the defect's structures."]}}